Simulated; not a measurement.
{"formula": "C2H2AgN7O4", "space_group": "P2_12_12_1", "property": "electric field gradients and quadrupole couplings", "method": {"name": "r²SCAN+rVV10", "program": "dft", "known_error": "In our tests on 74 crystals, 83 quadrupole couplings of various elements lay typically 10% from the measured ones, and within 25% four times in five, though small ones can be far off."}, "notes": ["The gradients are for atoms at rest. Vzz is the tensor's principal value of largest size. A coupling is the size of eQVzz/h, for the isotope's tabulated quadrupole moment Q (Stone, IAEA, INDC(NDS)-0833, 2021). A site's number counts its element's sites in the structure's order.", "Our tests had no ²H, and no ¹⁴N in a molecule. Where water or a CH₃, NH₃ or NH₄ group turns, a measured coupling is an average, and can be far smaller.", "The remaining notes are on the crystal's structure and ground state.", "r²SCAN+rVV10 puts Cu's and Ag's filled d levels too high, so such a compound's gap is typically 0.6 to 1.1 eV too narrow, and can close."], "caution": "Some of these results are doubtful; see the notes after them.", "values": {"sites": {"Ag": {"Vzz_1e21_V_per_m2": -10.9, "asymmetry": 0.7}, "C1": {"Vzz_1e21_V_per_m2": -3.17, "asymmetry": 0.02}, "C2": {"Vzz_1e21_V_per_m2": -3.19, "asymmetry": 0.31}, "O1": {"Vzz_1e21_V_per_m2": 21.4, "asymmetry": 0.89, "isotope": "17O", "quadrupole_coupling_size_MHz": 13.2, "highest_NQR_line_MHz": 3.56}, "O2": {"Vzz_1e21_V_per_m2": 21.1, "asymmetry": 0.87, "isotope": "17O", "quadrupole_coupling_size_MHz": 13.1, "highest_NQR_line_MHz": 3.53}, "O3": {"Vzz_1e21_V_per_m2": 20.4, "asymmetry": 0.96, "isotope": "17O", "quadrupole_coupling_size_MHz": 12.7, "highest_NQR_line_MHz": 3.37}, "O4": {"Vzz_1e21_V_per_m2": 21.9, "asymmetry": 0.8, "isotope": "17O", "quadrupole_coupling_size_MHz": 13.6, "highest_NQR_line_MHz": 3.7}, "N1": {"Vzz_1e21_V_per_m2": 12.1, "asymmetry": 0.91, "Vzz_axis": "at 38° to its shortest bond (to N)", "isotope": "14N", "quadrupole_coupling_size_MHz": 5.98, "highest_NQR_line_MHz": 5.84}, "N2": {"Vzz_1e21_V_per_m2": 8.32, "asymmetry": 0.52, "Vzz_axis": "at 38° to its shortest bond (to N)", "isotope": "14N", "quadrupole_coupling_size_MHz": 4.11, "highest_NQR_line_MHz": 3.62}, "N3": {"Vzz_1e21_V_per_m2": 11.9, "asymmetry": 0.78, "Vzz_axis": "at 40° to its shortest bond (to N)", "isotope": "14N", "quadrupole_coupling_size_MHz": 5.88, "highest_NQR_line_MHz": 5.56}, "N4": {"Vzz_1e21_V_per_m2": -6.9, "asymmetry": 0.5, "Vzz_axis": "at 89° to its shortest bond (to N)", "isotope": "14N", "quadrupole_coupling_size_MHz": 3.41, "highest_NQR_line_MHz": 2.98}, "N5": {"Vzz_1e21_V_per_m2": -5.75, "asymmetry": 0.51, "Vzz_axis": "at 85° to its shortest bond (to N)", "isotope": "14N", "quadrupole_coupling_size_MHz": 2.84, "highest_NQR_line_MHz": 2.49}, "N6": {"Vzz_1e21_V_per_m2": 0.92, "asymmetry": 0.68, "Vzz_axis": "at 23° to its shortest bond (to O)", "isotope": "14N", "quadrupole_coupling_size_MHz": 0.454, "highest_NQR_line_MHz": 0.418}, "N7": {"Vzz_1e21_V_per_m2": -1.41, "asymmetry": 0.59, "Vzz_axis": "at 77° to its shortest bond (to O)", "isotope": "14N", "quadrupole_coupling_size_MHz": 0.697, "highest_NQR_line_MHz": 0.626}, "H1": {"Vzz_1e21_V_per_m2": 2.87, "asymmetry": 0.07, "isotope": "2H", "quadrupole_coupling_size_MHz": 0.198, "highest_NQR_line_MHz": 0.152}, "H2": {"Vzz_1e21_V_per_m2": 2.84, "asymmetry": 0.08, "isotope": "2H", "quadrupole_coupling_size_MHz": 0.196, "highest_NQR_line_MHz": 0.151}}}, "structure": {"cell": {"a": 5.563, "b": 8.473, "c": 14.92}, "sites": [["Ag", "4a", 0.2555, 0.0961, 0.439], ["C", "4a", 0.2423, 0.1413, 0.1599], ["C", "4a", 0.2377, 0.7116, 0.6967], ["O", "4a", 0.0633, 0.4105, 0.6814], ["O", "4a", 0.1677, 0.7768, 0.1754], ["O", "4a", 0.2287, 0.488, 0.8607], ["O", "4a", 0.2325, 0.6365, 0.9806], ["N", "4a", 0.0117, 0.0434, 0.0319], ["N", "4a", 0.0142, 0.3053, 0.0789], ["N", "4a", 0.0439, 0.5356, 0.1561], ["N", "4a", 0.091, 0.1587, 0.0897], ["N", "4a", 0.1204, 0.3821, 0.1449], ["N", "4a", 0.1834, 0.4717, 0.4327], ["N", "4a", 0.2268, 0.6363, 0.1711], ["H", "4a", 0.1423, 0.6688, 0.7544], ["H", "4a", 0.1828, 0.9713, 0.6778]], "relaxed_in": "r²SCAN+rVV10", "starting_structure": "a measured one from the Crystallography Open Database"}, "ground_state": {"method": "r²SCAN+rVV10", "program": "dft", "energy_above_hull_meV_per_atom": 803, "magnetic_order": "none"}, "notes_on_the_results": {"notes": ["By Löwdin's projections, N1's p orbital along the axis of Vzz holds 0.89 electrons, and the two across it 1.46 each on average; N2's p orbital along the axis of Vzz holds 0.91 electrons, and the two across it 1.34 each on average; N3's p orbital along the axis of Vzz holds 0.89 electrons, and the two across it 1.45 each on average. These counts move charge from anions to cations, so they compare only between sites with like neighbours, and to about 0.03 electron. In our tests such counts followed large changes of a gradient, but not always those of about 10%.", "Where the asymmetry is near 1, Vzz's sign and axis say little."]}, "run_times": {"this_property": ["r²SCAN+rVV10 single point with electric field gradients (64 atoms, 60 k-points): 43 s on 16 vCPUs (AMD EPYC).", "r²SCAN+rVV10 single point (64 atoms, 60 k-points): 74 s on 16 vCPUs (AMD EPYC).", "Together these used 31 vCPU-minutes."]}}